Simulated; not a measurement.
{"formula": "BiIn3S4", "space_group": "Cc", "property": "second-order optical susceptibility", "method": {"name": "r²SCAN perturbation theory to third order, for the electrons at low frequency with the ions held, on the structure from r²SCAN+rVV10", "program": "The DFT code, with our own scripts for the figures over directions", "known_error": "In our tests on CdTe, ZnGeP₂, GaAs and ZnO, whose gaps in r²SCAN are under 1.5 eV, the largest entries were 1.2, 1.2, 1.35 and 3.2 times those measured with infrared light (ZnO's by Zu et al., arXiv:2304.14532), and a smaller entry was far rougher."}, "notes": ["The response has local fields but no excitons, and keeps r²SCAN's own gap, which is about 0.9 eV on its k-mesh, though a mesh can miss the band edges.", "d is half of χ⁽²⁾, in Voigt's notation with x along a, y along b and z normal to both. Symmetry, and Kleinman's at low frequency, gives the entries that aren't listed, and all change sign in the inverted crystal.", "A powder's d is Kurtz and Perry's root mean square over orientations, which ignores phase matching. The largest d is a size, without its sign.", "If spin–orbit coupling, which this response leaves out, makes the real gap narrower than r²SCAN's is without it, the electrons' response is probably larger, and if it closes or inverts the gap these values don't hold.", "Where a cation has a lone pair, as Pb, Bi and Sn can, r²SCAN can greatly overstate the polar distortion, as it did in PbTiO₃ and Sn₂P₂S₆.", "The tests that give the known error had no compound of Bi.", "The remaining notes are on the crystal's structure and ground state.", "With spin–orbit coupling a gap in r²SCAN+rVV10 is usually too narrow, so it needn't be nearer the real one than the gap without."], "caution": "The crystal's structure or ground state is in some doubt; see the notes after the results.", "values": {"powder_d_pm_per_V": 41.5, "largest_d_with_pump_and_harmonic_polarised_alike_pm_per_V": 78.2, "light_polarised_for_that_d": "at θ = 27° from z and φ = 180° from x", "d_pm_per_V": {"d11": 58.2, "d33": 48.7, "d13": -31.2, "d31": 28.0, "d12": -15.7, "d32": -10.7}, "refractive_indices_for_light_polarised": {"at θ = 58° from z and φ = 0° from x": 3.052, "at θ = 32° from z and φ = 180° from x": 3.1, "along b": 3.116}, "miller_ratio_pm_per_V": 0.067}, "structure": {"cell": {"a": 13.401, "b": 7.148, "c": 8.696, "beta": 102.54}, "sites": [["Bi", "4a", 0, 0.0901, 0], ["In", "4a", 0.0297, 0.3911, 0.7802], ["In", "4a", 0.278, 0.0822, 0.6333], ["In", "4a", 0.3022, 0.3843, 0.287], ["S", "4a", 0.1734, 0.3974, 0.6315], ["S", "4a", 0.1995, 0.0974, 0.3321], ["S", "4a", 0.3701, 0.2204, 0.0705], ["S", "4a", 0.453, 0.2276, 0.7365]], "relaxed_in": "r²SCAN+rVV10", "starting_structure": "a calculated one from the Alexandria database"}, "ground_state": {"method": "r²SCAN+rVV10", "program": "dft", "energy_above_hull_meV_per_atom": 118, "magnetic_order": "none"}, "notes_on_the_results": {"notes": ["Miller's ratio is the powder's d over the cube of the mean linear susceptibility. The run bounds its own numerical error at 0.31 pm/V in an entry of d.", "The remaining notes are on the crystal's structure and ground state.", "Spin–orbit coupling narrows the gap in r²SCAN+rVV10 little, if at all. In our tests on such compounds of Pb, Bi or Po, that gap was typically 20 to 30% narrower than HSE06's, which may itself be too wide."]}, "run_times": {"this_property": ["r²SCAN DFPT Raman tensors and χ⁽²⁾ with their ground state (16 atoms, 48 k-points, 384-point k-mesh for the density and further k-points of its own for the field's response): 14 min on 16 vCPUs (AMD EPYC)."]}}